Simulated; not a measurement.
{"material": "amorphous Ti₅₄Ta₄₆ oxide", "family": "optical oxide films and glasses", "design": {"base": "Ti", "second": "Ta", "second_percent": 46, "third": null, "third_percent": 0, "fourth": null, "fourth_percent": 0}, "nominal_atomic_percent": {"O": 69.04, "Ta": 14.24, "Ti": 16.72}, "method": "One cell of this glass, which learned potentials quenched from the melt and DFT then relaxed. One cell's values scatter about the glass's. Springs kept the hot anions from pairing. So fast a quench leaves more disorder than a real glass has, and the composition may really crystallise or unmix. VASP then calculated the cells in r²SCAN+rVV10 at one k-point, without spin. A cell counts as relaxed if no force is over 0.15 eV/Å. A learned potential proposes how the ions follow a strain or a field, and directions in which it slides are pinned. That can leave one cell's modulus a fifth too high. The moduli are Voigt's averages, an upper bound. Neighbours are counted within 1.32 times the cation's usual distance to its three nearest anions, and their means are over the cations. The mean bond length averages each kind of bond's median. The formation energy is from the elements' crystals and molecules, whose runs had their own cutoff and k-meshes, with no correction. The electrons' responses are plain r²SCAN's. The spectrum is of independent electrons on a finer mesh, with the empty bands raised by HSE06's shift. Tauc's line is fitted where α is 30,000 to 200,000 per cm, and no gap is given where it ends well below the cells' lowest transitions. The index is at 633 nm, from ε∞ in a finite field, with that spectrum's dispersion.", "check_against_measurements": {"summary": "Against measurements on dense films and bulk glasses of oxides and oxynitrides, this method's mean error, and its root-mean-square error in a change, were: density 1% low and 5% (45 cases); Young's modulus 18% low and 21% (29 cases); index 1% high and 3% (34 cases); dielectric constant κ 3% low and 37% (76 cases); Tauc gap 13% low and 23% (31 cases, and 1 with no value). Over amorphous materials of all sorts, they were 1% high and 2% for 50 bond lengths, and 1% high and 13% for 53 coordination numbers. No formation energy or thermal conductivity was compared.", "properties": {"density": {"bar": "met", "least_change_taken_as_resolved": "12%"}, "Young's modulus": {"bar": "missed, with an error in a change of 21% (23% among films), against a bar of 11% and 64% for predicting no change", "least_change_taken_as_resolved": "26%"}, "refractive index": {"bar": "missed, with an error in a change of 4.1% among films, against a bar of 3.5% and 19% for predicting no change", "least_change_taken_as_resolved": "7%"}, "dielectric constant κ": {"bar": "missed, with an error in a change of 37% (45% among films), against a bar of 15% and 90% for predicting no change", "least_change_taken_as_resolved": "57%"}, "Tauc gap": {"bar": "missed, with an error in a change of 23%, against a bar of 9% and 39% for predicting no change", "least_change_taken_as_resolved": "26%"}, "mean bond length": {"bar": "missed, with an error in a change of 2.7% among films, against a bar of 2% and 22% for predicting no change", "least_change_taken_as_resolved": "4%"}, "mean coordination number": {"bar": "missed, with an error in a change of 13% (15% among films), against a bar of 10% and 69% for predicting no change", "least_change_taken_as_resolved": "17%"}}}, "atoms_in_the_cell": {"O": 67, "Ta": 14, "Ti": 16}, "density_g_per_cm3": 5.589, "youngs_modulus_gpa": 89.388, "mean_coordination": 5.4, "mean_bond_length_angstrom": 1.916, "formation_energy_ev_per_atom": -3.128, "static_dielectric_constant": 25.273, "refractive_index": 2.197, "tauc_gap_ev": 4.272, "bulk_modulus_gpa": 72.852, "shear_modulus_gpa": 34.499, "electronic_dielectric_constant": 4.583, "hse06_gap_between_levels_at_gamma_ev": 4.056, "failures": [], "structure_from_the_learned_potential": {"cubic_cell_side_angstrom": 10.922, "positions_angstrom": {"O": [[6.966, 1.889, 9.935], [8.156, 7.745, 3.866], [3.157, 5.086, 10.059], [6.81, 1.737, 7.462], [3.388, 2.425, 0.829], [4.302, 1.261, 7.175], [10.351, 2.646, 4.452], [5.182, 6.954, 10.513], [7.65, 7.87, 7.394], [9.448, 5.136, 4.005], [9.631, 1.586, 1.585], [4.357, 5.671, 1.761], [5.745, 7.831, 2.49], [2.996, 7.929, 2.546], [1.112, 6.423, 8.606], [4.652, 3.275, 9.19], [10.752, 10.636, 10.749], [2.653, 4.183, 3.333], [7.69, 4.114, 8.213], [5.664, 5.765, 8.021], [7.783, 1.998, 3.884], [8.383, 10.474, 3.45], [4.714, 9.656, 0.727], [0.969, 10.032, 8.04], [0.864, 8.284, 6.238], [6.083, 10.093, 7.769], [5.237, 3.034, 3.0], [2.287, 2.587, 8.495], [1.677, 5.857, 1.545], [4.328, 6.198, 4.409], [10.824, 10.443, 2.68], [1.049, 3.297, 6.238], [6.792, 0.919, 1.58], [9.383, 5.625, 6.652], [7.641, 3.522, 1.663], [5.761, 8.582, 5.267], [4.347, 0.677, 9.962], [6.842, 5.46, 3.071], [1.989, 9.894, 4.403], [10.239, 4.263, 1.627], [3.933, 4.111, 6.399], [8.949, 8.884, 1.193], [1.629, 0.882, 6.356], [2.138, 10.453, 1.277], [0.92, 5.636, 5.441], [3.382, 6.797, 6.878], [1.4, 1.727, 2.629], [0.161, 8.065, 3.163], [6.599, 5.952, 5.743], [10.757, 7.201, 10.835], [3.484, 9.617, 6.624], [8.491, 6.323, 1.168], [9.37, 3.052, 6.668], [10.308, 1.349, 8.078], [9.207, 2.75, 10.147], [10.038, 0.282, 5.258], [5.719, 0.415, 4.788], [9.53, 8.724, 9.042], [4.286, 0.761, 2.529], [3.266, 1.997, 4.765], [8.307, 6.267, 9.334], [1.053, 2.006, 0.016], [2.735, 7.705, 10.859], [0.894, 4.366, 10.271], [6.067, 4.496, 0.134], [7.261, 8.611, 10.183], [8.459, 0.033, 8.697]], "Ta": [[4.43, 7.889, 1.068], [1.483, 6.358, 10.639], [5.035, 5.214, 9.716], [8.312, 2.36, 8.307], [8.848, 7.502, 10.63], [10.361, 10.442, 8.992], [10.324, 4.433, 5.467], [2.978, 2.488, 6.601], [5.229, 10.122, 6.128], [3.087, 2.392, 2.929], [1.546, 6.71, 6.856], [7.702, 5.973, 7.477], [10.792, 1.669, 6.218], [9.34, 8.933, 2.95]], "Ti": [[3.811, 0.345, 0.768], [2.518, 3.168, 10.133], [5.847, 4.46, 1.99], [6.147, 1.358, 3.27], [2.957, 5.905, 2.874], [4.723, 5.73, 6.1], [5.366, 1.647, 8.808], [1.574, 9.201, 2.871], [0.536, 0.609, 1.328], [7.895, 1.998, 0.663], [6.421, 7.212, 4.053], [10.642, 3.264, 0.206], [7.578, 9.279, 8.589], [1.778, 9.917, 6.296], [8.728, 4.977, 2.319], [9.33, 1.156, 3.598]]}}, "structure_relaxed_by_dft": {"cubic_cell_side_angstrom": 10.91, "positions_angstrom": {"O": [[6.977, 1.832, 9.897], [8.137, 7.749, 3.878], [3.165, 5.025, 10.036], [6.848, 1.723, 7.398], [3.362, 2.549, 0.856], [4.315, 1.184, 7.115], [10.356, 2.638, 4.464], [5.229, 6.873, 10.532], [7.664, 7.892, 7.366], [9.399, 5.139, 4.033], [9.602, 1.61, 1.569], [4.333, 5.69, 1.781], [5.729, 7.843, 2.495], [2.984, 7.922, 2.534], [1.112, 6.379, 8.605], [4.844, 3.28, 8.978], [10.73, 10.62, 10.746], [2.678, 4.191, 3.387], [7.679, 4.11, 8.172], [5.674, 5.824, 7.997], [7.789, 2.029, 3.885], [8.353, 10.494, 3.462], [4.716, 9.62, 0.682], [0.939, 9.995, 7.997], [0.874, 8.266, 6.188], [6.024, 10.122, 7.834], [5.225, 3.03, 3.032], [2.381, 2.604, 8.497], [1.669, 5.825, 1.557], [4.37, 6.24, 4.403], [10.795, 10.445, 2.671], [1.093, 3.287, 6.24], [6.765, 0.918, 1.569], [9.414, 5.633, 6.67], [7.616, 3.527, 1.678], [5.758, 8.615, 5.297], [4.314, 0.773, 9.98], [6.8, 5.465, 3.072], [1.995, 9.929, 4.362], [10.203, 4.274, 1.668], [3.977, 4.084, 6.35], [8.931, 8.867, 1.218], [1.65, 0.875, 6.392], [2.136, 10.437, 1.277], [0.953, 5.618, 5.392], [3.362, 6.762, 6.866], [1.376, 1.765, 2.595], [0.159, 8.067, 3.186], [6.612, 5.961, 5.728], [10.734, 7.169, 10.838], [3.463, 9.564, 6.598], [8.44, 6.305, 1.163], [9.389, 3.056, 6.667], [10.31, 1.361, 8.088], [9.174, 2.806, 10.135], [10.065, 0.266, 5.247], [5.714, 0.425, 4.779], [9.514, 8.696, 9.067], [4.273, 0.777, 2.503], [3.252, 1.968, 4.751], [8.264, 6.264, 9.328], [1.016, 1.991, 0.001], [2.747, 7.656, 10.843], [0.868, 4.343, 10.304], [5.997, 4.388, 0.142], [7.234, 8.617, 10.175], [8.465, 0.023, 8.646]], "Ta": [[4.441, 7.825, 1.051], [1.47, 6.32, 10.623], [5.033, 5.14, 9.666], [8.327, 2.364, 8.292], [8.822, 7.503, 10.634], [10.348, 10.412, 8.981], [10.322, 4.442, 5.46], [2.985, 2.479, 6.586], [5.196, 10.164, 6.166], [3.086, 2.403, 2.915], [1.527, 6.684, 6.841], [7.699, 5.983, 7.472], [10.801, 1.663, 6.224], [9.323, 8.938, 2.979]], "Ti": [[3.845, 0.289, 0.759], [2.44, 3.141, 10.181], [5.802, 4.451, 1.998], [6.155, 1.365, 3.282], [2.92, 5.908, 2.897], [4.735, 5.723, 6.095], [5.399, 1.595, 8.722], [1.575, 9.182, 2.849], [0.549, 0.601, 1.324], [7.848, 2.002, 0.651], [6.382, 7.234, 4.077], [10.581, 3.256, 0.265], [7.549, 9.276, 8.571], [1.765, 9.902, 6.243], [8.665, 4.983, 2.344], [9.327, 1.162, 3.588]]}}, "run_times": ["melt and quench on the learned potential PET-MAD-S 1.6 (with VASP's single points, to correct its pressure), 6 runs (97 to 100 atoms): 6,139 to 10,941 s each on 4 vCPUs (AMD EPYC).", "r²SCAN+rVV10 relaxation in VASP, 6 runs (97 to 100 atoms): 467 to 6,680 s each on 16 vCPUs (AMD EPYC, Intel Xeon).", "r²SCAN response to a field in VASP, 4 runs (97 to 100 atoms): 965 to 3,062 s each on 16 vCPUs (AMD EPYC, Intel Xeon).", "r²SCAN+rVV10 force constants in VASP, 4 runs (97 to 100 atoms): 601 to 1,209 s each on 16 vCPUs (AMD EPYC, Intel Xeon).", "r²SCAN+rVV10 elastic constants in VASP, 6 runs (97 to 100 atoms): 786 to 1,702 s each on 16 vCPUs (AMD EPYC, Intel Xeon).", "HSE06 levels in VASP, 4 runs (97 to 100 atoms): 278 to 344 s each on 16 vCPUs (AMD EPYC).", "r²SCAN optical spectrum in VASP, 4 runs (97 to 100 atoms): 575 to 1,080 s each on 16 vCPUs (AMD EPYC, Intel Xeon)."]}